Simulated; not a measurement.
{"material": "amorphous Zn₇₆Ga₂₄ oxide", "family": "amorphous oxide semiconductors", "design": {"base": "Zn", "second": "Ga", "second_percent": 24, "third": null, "third_percent": 0, "fourth": null, "fourth_percent": 0}, "nominal_atomic_percent": {"Ga": 11.32, "O": 52.83, "Zn": 35.85}, "method": "One cell of this glass, which learned potentials quenched from the melt and DFT then relaxed. One cell's values scatter about the glass's. Springs kept the hot anions from pairing. So fast a quench leaves more disorder than a real glass has, and the composition may really crystallise or unmix. VASP then calculated the cells in r²SCAN+rVV10 at one k-point, without spin. A learned potential proposes how the ions follow a strain or a field, and directions in which it slides are pinned. That can leave one cell's modulus a fifth too high. The moduli are Voigt's averages, an upper bound. Neighbours are counted within 1.32 times the cation's usual distance to its three nearest anions, and their means are over the cations. The mean bond length averages each kind of bond's median. The formation energy is from the elements' crystals and molecules, with no correction. The electrons' responses are plain r²SCAN's. The spectrum is of independent electrons on a finer mesh, with the empty bands raised by HSE06's shift. Tauc's line is fitted where α is 30,000 to 200,000 per cm, and no gap is given where it ends well below the cells' lowest transitions. The index is at 633 nm, from ε∞ in a finite field, with that spectrum's dispersion.", "check_against_measurements": {"summary": "Against measurements on dense films and bulk glasses of oxides and oxynitrides, this method's mean error, and its root-mean-square error in a change, were: density 1% low and 5% (45 cases); Young's modulus 18% low and 21% (29 cases); index 1% high and 3% (34 cases); dielectric constant κ 3% low and 37% (76 cases); Tauc gap 13% low and 23% (31 cases, and 1 with no value). Over amorphous materials of all sorts, they were 1% high and 2% for 50 bond lengths, and 1% high and 13% for 53 coordination numbers. No formation energy or thermal conductivity was compared.", "properties": {"density": {"bar": "met", "least_change_taken_as_resolved": "12%"}, "Young's modulus": {"bar": "missed, with an error in a change of 21% (23% among films), against a bar of 11% and 64% for predicting no change", "least_change_taken_as_resolved": "26%"}, "refractive index": {"bar": "missed, with an error in a change of 4.1% among films, against a bar of 3.5% and 19% for predicting no change", "least_change_taken_as_resolved": "7%"}, "dielectric constant κ": {"bar": "missed, with an error in a change of 37% (45% among films), against a bar of 15% and 90% for predicting no change", "least_change_taken_as_resolved": "57%"}, "mean bond length": {"bar": "missed, with an error in a change of 2.7% among films, against a bar of 2% and 22% for predicting no change", "least_change_taken_as_resolved": "4%"}, "mean coordination number": {"bar": "missed, with an error in a change of 13% (15% among films), against a bar of 10% and 69% for predicting no change", "least_change_taken_as_resolved": "17%"}}}, "atoms_in_the_cell": {"Ga": 12, "O": 55, "Zn": 37}, "density_g_per_cm3": 5.328, "youngs_modulus_gpa": 87.755, "mean_coordination": 4.041, "mean_bond_length_angstrom": 1.945, "formation_energy_ev_per_atom": -1.662, "bulk_modulus_gpa": 76.415, "shear_modulus_gpa": 33.53, "failures": [], "structure_from_the_learned_potential": {"cubic_cell_side_angstrom": 10.942, "positions_angstrom": {"Ga": [[2.76, 10.247, 4.135], [1.134, 0.669, 8.178], [1.171, 1.57, 2.673], [7.323, 1.088, 8.173], [3.975, 0.661, 1.394], [4.659, 2.869, 8.014], [4.346, 3.836, 0.033], [0.017, 0.529, 5.525], [10.594, 7.8, 1.971], [9.405, 2.733, 1.573], [0.671, 8.004, 10.018], [2.254, 2.892, 6.372]], "O": [[9.935, 9.015, 9.592], [4.985, 4.034, 3.474], [0.014, 6.304, 9.87], [5.607, 1.327, 7.483], [2.467, 7.297, 10.887], [0.404, 10.343, 6.947], [5.353, 4.047, 6.684], [7.082, 0.028, 9.656], [4.713, 2.323, 1.029], [9.361, 0.491, 4.592], [0.319, 1.084, 9.741], [2.374, 4.542, 5.578], [8.904, 7.256, 1.309], [1.201, 0.372, 4.122], [7.659, 2.459, 0.955], [8.116, 2.766, 8.453], [0.519, 8.958, 0.776], [3.794, 9.947, 0.441], [6.532, 9.628, 4.718], [10.422, 5.787, 4.797], [0.57, 1.974, 6.681], [9.182, 3.642, 3.175], [9.191, 8.562, 6.236], [10.577, 3.574, 0.476], [4.551, 8.829, 8.567], [1.774, 8.865, 8.824], [2.14, 1.224, 1.164], [8.524, 0.152, 7.191], [6.573, 1.851, 3.99], [5.298, 5.252, 0.757], [10.03, 8.745, 3.417], [2.385, 8.747, 3.16], [1.373, 7.446, 5.732], [3.595, 1.902, 5.64], [5.812, 7.626, 2.567], [1.355, 3.252, 3.307], [5.927, 10.817, 1.657], [2.829, 3.157, 8.115], [7.509, 6.542, 4.523], [8.554, 3.5, 5.895], [0.305, 6.069, 1.884], [7.943, 5.904, 7.694], [8.857, 10.3, 0.988], [3.289, 9.776, 5.807], [5.47, 3.494, 9.539], [2.953, 5.855, 2.762], [6.635, 8.14, 10.695], [8.245, 5.174, 10.387], [2.918, 0.5, 8.311], [2.494, 4.146, 10.775], [10.41, 1.211, 1.983], [2.958, 6.005, 8.051], [3.924, 0.371, 3.241], [0.06, 4.61, 7.798], [4.394, 6.747, 5.09]], "Zn": [[0.84, 5.607, 6.274], [8.074, 7.059, 6.281], [6.081, 9.437, 9.323], [1.786, 4.747, 8.923], [0.092, 4.687, 3.295], [7.395, 3.449, 10.165], [9.845, 3.117, 7.345], [8.405, 2.213, 4.456], [2.002, 8.831, 6.912], [1.208, 2.518, 10.887], [2.106, 5.721, 1.03], [9.654, 9.62, 7.838], [4.108, 0.281, 6.73], [5.682, 7.966, 4.635], [2.502, 8.724, 1.283], [7.214, 4.197, 7.198], [3.453, 7.388, 9.184], [6.706, 6.217, 10.84], [8.104, 10.134, 5.571], [4.928, 5.855, 2.638], [2.697, 7.165, 4.238], [7.344, 0.53, 0.567], [5.515, 8.976, 1.213], [3.996, 5.561, 6.514], [9.511, 5.705, 8.738], [10.518, 10.678, 10.916], [5.84, 0.067, 3.618], [8.652, 4.978, 4.616], [3.29, 10.037, 9.516], [10.555, 7.803, 5.008], [5.21, 2.859, 5.052], [3.031, 4.114, 3.687], [6.082, 2.836, 2.311], [9.949, 5.442, 0.44], [8.503, 8.663, 10.885], [7.738, 7.326, 2.795], [9.608, 10.535, 2.792]]}}, "structure_relaxed_by_dft": {"cubic_cell_side_angstrom": 10.883, "positions_angstrom": {"Ga": [[2.712, 10.145, 4.111], [1.165, 0.665, 8.122], [1.19, 1.523, 2.636], [7.323, 1.097, 8.102], [3.986, 0.638, 1.371], [4.573, 2.801, 7.966], [4.324, 3.828, 0.033], [10.863, 0.517, 5.499], [10.545, 7.755, 1.98], [9.376, 2.721, 1.544], [0.692, 7.968, 9.97], [2.204, 2.895, 6.317]], "O": [[9.903, 8.949, 9.553], [5.02, 4.038, 3.466], [0.066, 6.245, 9.815], [5.611, 1.307, 7.395], [2.485, 7.249, 10.821], [0.454, 10.264, 6.889], [5.286, 4.023, 6.671], [7.077, 0.01, 9.566], [4.68, 2.323, 1.042], [9.281, 0.476, 4.535], [0.325, 1.072, 9.678], [2.328, 4.541, 5.51], [8.866, 7.176, 1.281], [1.16, 0.332, 4.09], [7.619, 2.446, 0.954], [8.088, 2.769, 8.427], [0.531, 8.921, 0.8], [3.815, 9.856, 0.411], [6.476, 9.585, 4.756], [10.324, 5.758, 4.784], [0.534, 1.966, 6.633], [9.154, 3.615, 3.162], [9.106, 8.522, 6.258], [10.544, 3.56, 0.44], [4.546, 8.773, 8.424], [1.782, 8.873, 8.791], [2.142, 1.158, 1.115], [8.604, 0.234, 7.135], [6.538, 1.822, 3.979], [5.293, 5.235, 0.756], [9.755, 8.624, 3.404], [2.258, 8.656, 3.141], [1.322, 7.426, 5.7], [3.57, 1.902, 5.615], [5.844, 7.637, 2.565], [1.381, 3.211, 3.265], [5.902, 10.771, 1.647], [2.747, 3.169, 8.079], [7.431, 6.529, 4.514], [8.447, 3.499, 5.873], [0.333, 6.033, 1.92], [7.832, 5.911, 7.725], [8.787, 10.221, 0.985], [3.322, 9.671, 5.756], [5.43, 3.446, 9.471], [2.982, 5.817, 2.734], [6.599, 8.101, 10.583], [8.225, 5.128, 10.343], [2.972, 0.545, 8.253], [2.473, 4.122, 10.715], [10.37, 1.175, 1.923], [2.865, 6.022, 7.977], [3.881, 0.331, 3.22], [0.011, 4.591, 7.751], [4.343, 6.705, 5.063]], "Zn": [[0.805, 5.597, 6.261], [7.95, 7.037, 6.284], [6.077, 9.369, 9.188], [1.697, 4.791, 8.914], [0.115, 4.646, 3.329], [7.337, 3.432, 10.122], [9.769, 3.085, 7.295], [8.358, 2.209, 4.443], [2.03, 8.753, 6.885], [1.235, 2.495, 10.798], [2.099, 5.676, 1.032], [9.652, 9.584, 7.819], [4.135, 0.248, 6.643], [5.626, 7.928, 4.635], [2.52, 8.668, 1.278], [7.132, 4.193, 7.213], [3.469, 7.354, 9.131], [6.709, 6.196, 10.792], [8.053, 10.098, 5.581], [4.965, 5.867, 2.647], [2.631, 7.071, 4.219], [7.307, 0.533, 0.534], [5.518, 8.922, 1.175], [3.948, 5.523, 6.485], [9.441, 5.664, 8.714], [10.485, 10.648, 0.028], [5.801, 0.05, 3.61], [8.549, 4.96, 4.577], [3.319, 9.999, 9.44], [10.436, 7.763, 5.011], [5.213, 2.849, 5.041], [3.062, 4.073, 3.643], [6.076, 2.83, 2.301], [9.906, 5.424, 0.471], [8.467, 8.589, 10.812], [7.804, 7.478, 2.874], [9.496, 10.477, 2.776]]}}, "run_times": ["melt and quench on the learned potential PET-MAD-S 1.6, 6 runs (95 to 104 atoms): 2,023 to 4,549 s each on 16 vCPUs (AMD EPYC, Intel Xeon).", "r²SCAN+rVV10 relaxation in VASP, 6 runs (95 to 104 atoms): 701 to 1,402 s each on 16 vCPUs (AMD EPYC, Intel Xeon).", "r²SCAN response to a field in VASP, 4 runs (95 to 104 atoms): 1,608 to 4,434 s each on 16 vCPUs (AMD EPYC, Intel Xeon).", "r²SCAN+rVV10 force constants in VASP, 4 runs (95 to 104 atoms): 1,008 to 1,703 s each on 16 vCPUs (AMD EPYC).", "r²SCAN+rVV10 elastic constants in VASP, 6 runs (95 to 104 atoms): 1,855 to 2,822 s each on 16 vCPUs (AMD EPYC, Intel Xeon).", "HSE06 levels in VASP, 4 runs (95 to 104 atoms): 259 to 364 s each on 16 vCPUs (AMD EPYC, Intel Xeon).", "r²SCAN optical spectrum in VASP, 4 runs (95 to 104 atoms): 1,321 to 2,508 s each on 16 vCPUs (AMD EPYC, Intel Xeon).", "r²SCAN response to a field in VASP (again, by damped steps, as the Born charges had missed their sum rule) (104 atoms): 3,393 s on 16 vCPUs (AMD EPYC)."]}